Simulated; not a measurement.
{"formula": "RbSb", "space_group": "P2_12_12_1", "property": "the gap in a hybrid made for molecules, with unscreened exchange at long range", "method": {"name": "a long-range corrected hybrid, starting from the crystal as relaxed in r²SCAN+rVV10", "program": "dft", "settings": {"hybrid": "LC-wPBE"}, "run_in": "LC-ωPBE", "as_run": ["The DFT code calculated the crystal as relaxed in r²SCAN+rVV10, with no atom moved, in LC-ωPBE, which has no exact exchange at short range and 100% at long range, on PBE."], "in_general": "CAM-B3LYP (Yanai et al., 2004) and LC-ωPBE (Vydrov and Scuseria, 2006) lack a crystal's screening. Spin–orbit coupling and zero-point motion are left out. Allowing for those, in our tests CAM-B3LYP's gaps were 1 to 3 eV too wide in semiconductors and main-group oxides, and LC-ωPBE's 4 to 5, reaching 5 and 7 with partly filled d shells. CAM-B3LYP was within about 1 eV in alkali halides and alkaline-earth fluorides. The DFT code gives the levels and the moments. Our own scripts find the band edges, taking levels between the k-mesh's points from a like hybrid of shorter range."}, "notes": ["The DFT code calculated the crystal as relaxed in r²SCAN+rVV10, with no atom moved, in LC-ωPBE, which has no exact exchange at short range and 100% at long range, on PBE."], "structure": {"cell": {"a": 7.188, "b": 7.288, "c": 12.781}, "sites": [["Rb", "4a", 0.0909, 0.101, 0.4177], ["Rb", "4a", 0.1756, 0.3388, 0.7844], ["Sb", "4a", 0.0891, 0.554, 0.533], ["Sb", "4a", 0.177, 0.1694, 0.1214]], "relaxed_in": "r²SCAN+rVV10", "starting_structure": "a measured one from the Crystallography Open Database"}, "values": {"band_gap_by_LC-ωPBE_in_eV": 5.25}, "notes_on_the_results": {"notes": ["Band gap (LC-ωPBE): 5.25 eV, direct, at Γ. r²SCAN+rVV10's own gap is 0.84 eV, and direct."]}, "run_times": {"this_calculation": ["LC-ωPBE single point (16 atoms, 24 k-points): 1.7 min on 32 vCPUs (AMD EPYC).", "The DFT code, double-range-separated hybrid single point with band energies (16 atoms, 24 k-points, bands at 2 k-points): 2.0 min on 32 vCPUs (AMD EPYC).", "Together these used 2.0 vCPU-hours."]}}